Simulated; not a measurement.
{"material": "Au on InP(001)", "family": "semiconductors under one contact", "design": {"semiconductor": "InP", "face": "(001)", "contact": "Au"}, "name": "Au on InP(001)", "semiconductor": "InP", "semiconductor_face": "(001)", "contact": "Au", "contact_structure": "fcc", "contact_space_group": "Fm-3m", "spin": "none, so any magnetic order is left out", "terminating_element": null, "segregated_element": null, "method": "Periodic cells of alternating semiconductor and contact, each with two interfaces and its own orientation of the contact, which takes the strain. The learned potential PET-MAD chose each cell's endings and arrangement. Our DFT code then relaxed all but the semiconductor's middle in r²SCAN (PAW, 480 eV). A barrier joins r²SCAN's Fermi level to the bulk's HSE06 band edges through the electrostatic potential in that middle, with spin–orbit coupling in the valence edge. It and the interface energy are means of the cell's two interfaces. The interface energy is against the bulk semiconductor and the strained contact, whose strain energy is the learned potential's, at the chemical potentials given, which are in the middle of any range that is left free, and against the pure element for any added atoms. That with no reservoir has each cell at the potentials that favour it least, of those that the two crystals allow. A relaxation has settled once its forces are under 0.12 eV/Å and the next step promises under 0.03 eV, or once they are under 0.35 eV/Å and two steps have gained under 0.03 eV.", "check_against_measurements": {"summary": "The calculated electron barriers were compared with 84 published values, for cleanly laid metals and a few silicides on 16 semiconductors, and their difference between two semiconductors under one contact was 0.42 eV off (root mean square), or 0.38 eV without two partly finished cases. Diamond, SiC, GaN and ZnO were then set aside, as their barriers had been 0.6 to 1.2 eV off in separate checks of changing the contact, and on the other eleven it was 0.30 eV off, against 0.58 eV for predicting none, with barriers that were 0.16 eV too low on average, and nearly 0.4 eV on ZnS, ZnTe and CdTe. The difference between two contacts on one III–V crystal was worse than predicting none, and so was that between two nitrides or other such compounds on Si or Ge. On Ge, counting a later comparison, six of the seven contacts that were calculated under 0.35 eV measure 0.49 to 0.60. The ordered alloys, InAs, GaSb, AlSb, AlP, BP, BAs, BeTe, CdSe, the polar faces of CdS, compound contacts on any of these but Si and Ge, hole barriers, interface energies and the effect of changing the face are unchecked.", "properties": {"electron barrier": {"bar": "missed, with an error in a change of 0.42 eV, against a bar of 0.40 and 1.50 for predicting no change, once two partly finished cases are counted", "least_change_taken_as_resolved": "0.45 eV"}}, "failed": {"a barrier's change between two contacts on one III–V crystal": "an error in a change of 0.22 eV, against a bar of 0.40 and 0.17 for predicting no change", "a barrier's change between two nitrides or other such compounds on Si or Ge": "an error in a change of 0.36 eV, against a bar of 0.40 and 0.26 for predicting no change"}}, "notes": ["every interface is clean and at 0 K; the search lets the outer 3 to 4 Å of each crystal mix, which for a reactive metal can take up most or all of the contact, as that may be only 11 Å thick", "the search is short and can miss the lowest arrangement, and the barriers have no image lowering or band bending", "the k-mesh is shifted to leave out the zone's centre, so states at a band's very edge aren't sampled; a negative barrier means that the Fermi level lies in the band, and its size is rough", "VASP supplied the band edges' small steps from the k-mesh to the true extrema, and the spin–orbit shift"], "caution": "Some of these results are doubtful; see the notes after them.", "electron_barrier_eV": 0.5, "hole_barrier_eV": 0.84, "hse06_band_gap_eV": 1.34, "interface_energy_J_per_m2": 0.39, "interface_energy_with_no_reservoir_J_per_m2": 0.6, "values_are": "means over the cells", "cells_without_a_result": 0, "barrier_standard_error_eV": 0.07, "barrier_standard_error_is": "from the 0.14 eV by which such a contact's cells usually scatter", "chemical_potentials_against_the_elements_eV": {"In": -0.38, "P": -0.38, "Au": 0.0}, "cells": [{"contact_face": "(100)", "contact_strains_percent": [1.2, 1.2], "area_angstrom2": 69.7, "formula": "Au56In32P28", "electron_barrier_eV": 0.51, "hole_barrier_eV": 0.83, "interface_energy_J_per_m2": 0.35, "k_mesh": [4, 4, 1], "largest_force_eV_per_angstrom": 0.064, "relaxation_settled": true, "thickest_mixed_layer_angstrom": 0.0, "contact_atoms": 56, "contact_atoms_over_3.6_angstrom_from_the_semiconductors": 40, "structure_from_the_learned_potential": {"lattice_angstrom": [[8.349, 0.0, 0.0], [0.0, 8.349, 0.0], [2.092, -2.07, 37.07]], "species": ["Au", "Au", "Au", "Au", "Au", "Au", "Au", "Au", "Au", "Au", "Au", "Au", "Au", "Au", "Au", "Au", "In", "In", "In", "In", "P", "P", "P", "P", "In", "In", "In", "In", "P", "P", "P", "P", "In", "In", "In", "In", "P", "P", "P", "P", "In", "In", "In", "In", "P", "P", "P", "P", "In", "In", "In", "In", "P", "P", "P", "P", "In", "In", "In", "In", "P", "P", "P", "P", "In", "In", "In", "In", "P", "P", "P", "P", "In", "In", "In", "In", "Au", "Au", "Au", "Au", "Au", "Au", "Au", "Au", "Au", "Au", "Au", "Au", "Au", "Au", "Au", "Au", "Au", "Au", "Au", "Au", "Au", "Au", "Au", "Au", "Au", "Au", "Au", "Au", "Au", "Au", "Au", "Au", "Au", "Au", "Au", "Au", "Au", "Au", "Au", "Au"], "cartesian_positions_angstrom": [[8.348, 8.34, -14.446], [0.0, 4.165, -14.446], [4.175, 4.166, -14.445], [4.174, 8.34, -14.444], [6.261, 2.079, -14.43], [6.261, 6.254, -14.43], [2.087, 2.079, -14.43], [2.087, 6.253, -14.43], [6.263, 4.166, -12.453], [6.261, 8.341, -12.453], [2.087, 4.166, -12.453], [2.085, 8.34, -12.452], [4.173, 6.251, -12.253], [4.173, 2.077, -12.252], [8.347, 6.25, -12.252], [8.347, 2.075, -12.252], [6.26, 6.255, -10.412], [6.26, 2.081, -10.412], [2.086, 6.255, -10.412], [2.086, 2.081, -10.412], [6.264, 4.169, -8.874], [2.088, 8.343, -8.872], [6.263, 8.343, -8.872], [2.087, 4.168, -8.873], [4.174, 4.175, -7.387], [4.175, 8.35, -7.386], [0.0, 4.175, -7.387], [0.0, 8.35, -7.387], [4.175, 6.262, -5.907], [4.175, 2.087, -5.907], [0.001, 6.262, -5.908], [0.001, 2.087, -5.907], [6.262, 2.087, -4.428], [6.262, 6.262, -4.428], [2.087, 2.087, -4.428], [2.087, 6.262, -4.428], [6.262, 4.174, -2.952], [6.262, 0.0, -2.952], [2.087, 4.174, -2.952], [2.087, 0.0, -2.952], [0.0, 8.349, -1.476], [0.0, 4.174, -1.476], [4.174, 8.349, -1.476], [4.174, 4.174, -1.476], [0.0, 2.087, 0.0], [0.0, 6.262, 0.0], [4.174, 2.087, 0.0], [4.174, 6.262, 0.0], [2.087, 6.262, 1.476], [2.087, 2.087, 1.476], [6.262, 6.262, 1.476], [6.262, 2.087, 1.476], [2.087, 0.0, 2.952], [2.087, 4.174, 2.952], [6.262, 0.0, 2.952], [6.262, 4.174, 2.952], [4.174, 4.174, 4.428], [4.174, 8.349, 4.428], [0.0, 4.174, 4.428], [0.0, 0.0, 4.428], [4.174, 6.261, 5.908], [4.174, 2.087, 5.908], [-0.0, 6.261, 5.908], [-0.0, 2.087, 5.908], [6.261, 2.087, 7.387], [6.261, 6.261, 7.387], [2.086, 2.087, 7.388], [2.086, 6.262, 7.387], [6.26, 8.347, 8.873], [2.084, 4.173, 8.873], [6.261, 4.172, 8.873], [2.086, -0.001, 8.874], [4.17, 4.178, 10.415], [4.17, 0.006, 10.416], [8.345, 4.179, 10.416], [8.345, 0.006, 10.416], [8.346, 6.268, 12.255], [4.17, 6.268, 12.255], [4.172, 2.094, 12.256], [8.346, 2.094, 12.256], [6.257, 0.004, 12.451], [6.258, 4.184, 12.451], [2.084, 0.008, 12.452], [2.084, 4.185, 12.452], [8.346, 0.007, 14.428], [8.347, 4.181, 14.428], [4.172, 0.007, 14.428], [4.172, 4.181, 14.428], [6.261, 2.094, 14.446], [2.086, 2.095, 14.447], [6.261, 6.268, 14.449], [2.086, 6.269, 14.448], [4.175, 6.269, 16.486], [2.088, 4.182, 16.482], [4.176, 2.095, 16.486], [2.088, 0.008, 16.482], [0.001, 6.269, 16.486], [6.263, 4.182, 16.482], [0.001, 2.095, 16.486], [6.262, 0.008, 16.482], [2.09, 6.27, 18.535], [0.002, 4.183, 18.535], [2.09, 2.096, 18.535], [0.002, 0.008, 18.535], [6.264, 6.27, 18.535], [4.177, 4.183, 18.535], [6.264, 2.096, 18.535], [4.177, 0.008, 18.535], [0.003, 6.271, 20.588], [6.265, 4.183, 20.584], [0.004, 2.096, 20.588], [6.265, 0.009, 20.584], [4.178, 6.271, 20.588], [2.091, 4.183, 20.584], [4.178, 2.096, 20.588], [2.091, 0.009, 20.584]]}, "structure_relaxed_in_r2scan": {"lattice_angstrom": [[8.349, 0.0, 0.0], [0.0, 8.349, 0.0], [2.091, -2.072, 36.89]], "species": ["Au", "Au", "Au", "Au", "Au", "Au", "Au", "Au", "Au", "Au", "Au", "Au", "Au", "Au", "Au", "Au", "In", "In", "In", "In", "P", "P", "P", "P", "In", "In", "In", "In", "P", "P", "P", "P", "In", "In", "In", "In", "P", "P", "P", "P", "In", "In", "In", "In", "P", "P", "P", "P", "In", "In", "In", "In", "P", "P", "P", "P", "In", "In", "In", "In", "P", "P", "P", "P", "In", "In", "In", "In", "P", "P", "P", "P", "In", "In", "In", "In", "Au", "Au", "Au", "Au", "Au", "Au", "Au", "Au", "Au", "Au", "Au", "Au", "Au", "Au", "Au", "Au", "Au", "Au", "Au", "Au", "Au", "Au", "Au", "Au", "Au", "Au", "Au", "Au", "Au", "Au", "Au", "Au", "Au", "Au", "Au", "Au", "Au", "Au", "Au", "Au"], "cartesian_positions_angstrom": [[8.348, 8.341, -14.425], [-0.001, 4.166, -14.425], [4.174, 4.166, -14.424], [4.173, 8.341, -14.424], [6.261, 2.079, -14.408], [6.261, 6.254, -14.408], [2.087, 2.079, -14.408], [2.087, 6.254, -14.408], [6.262, 4.167, -12.455], [6.261, 8.342, -12.455], [2.086, 4.167, -12.455], [2.086, 8.341, -12.455], [4.174, 6.254, -12.244], [4.174, 2.079, -12.244], [8.348, 6.253, -12.244], [8.348, 2.079, -12.244], [6.261, 6.257, -10.421], [6.261, 2.082, -10.421], [2.087, 6.257, -10.421], [2.087, 2.082, -10.421], [6.261, 4.17, -8.883], [2.088, 8.344, -8.882], [6.262, 8.344, -8.882], [2.088, 4.17, -8.883], [4.175, 4.173, -7.396], [4.175, 8.347, -7.395], [0.0, 4.173, -7.396], [0.0, 8.347, -7.396], [4.174, 6.26, -5.909], [4.174, 2.085, -5.909], [-0.0, 6.26, -5.909], [-0.0, 2.086, -5.909], [6.262, 2.087, -4.428], [6.262, 6.262, -4.428], [2.087, 2.087, -4.428], [2.087, 6.262, -4.428], [6.262, 4.174, -2.952], [6.262, 0.0, -2.952], [2.087, 4.174, -2.952], [2.087, 0.0, -2.952], [0.0, 8.349, -1.476], [0.0, 4.174, -1.476], [4.174, 8.349, -1.476], [4.174, 4.174, -1.476], [0.0, 2.087, 0.0], [0.0, 6.262, 0.0], [4.174, 2.087, 0.0], [4.174, 6.262, 0.0], [2.087, 6.262, 1.476], [2.087, 2.087, 1.476], [6.262, 6.262, 1.476], [6.262, 2.087, 1.476], [2.087, 0.0, 2.952], [2.087, 4.174, 2.952], [6.262, 0.0, 2.952], [6.262, 4.174, 2.952], [4.174, 4.174, 4.428], [4.174, 8.349, 4.428], [0.0, 4.174, 4.428], [0.0, 0.0, 4.428], [4.174, 6.262, 5.915], [4.174, 2.087, 5.915], [-0.001, 6.262, 5.915], [-0.001, 2.087, 5.915], [6.261, 2.089, 7.408], [6.261, 6.264, 7.408], [2.087, 2.089, 7.408], [2.087, 6.263, 7.408], [6.261, 8.351, 8.902], [2.086, 4.177, 8.902], [6.26, 4.177, 8.902], [2.086, 0.002, 8.902], [4.173, 4.177, 10.447], [4.173, 0.004, 10.447], [8.348, 4.177, 10.447], [8.348, 0.004, 10.447], [8.348, 6.266, 12.277], [4.173, 6.266, 12.277], [4.174, 2.091, 12.277], [8.348, 2.091, 12.278], [6.26, 0.003, 12.495], [6.26, 4.18, 12.495], [2.086, 0.004, 12.495], [2.086, 4.18, 12.495], [8.348, 0.006, 14.455], [8.348, 4.18, 14.455], [4.174, 0.006, 14.455], [4.174, 4.18, 14.455], [6.262, 2.093, 14.473], [2.087, 2.094, 14.473], [6.262, 6.268, 14.474], [2.087, 6.268, 14.474], [4.175, 6.269, 16.478], [2.088, 4.182, 16.471], [4.175, 2.094, 16.478], [2.088, 0.007, 16.471], [0.001, 6.269, 16.478], [6.262, 4.181, 16.471], [0.001, 2.094, 16.478], [6.262, 0.007, 16.471], [2.089, 6.269, 18.479], [0.002, 4.182, 18.478], [2.089, 2.095, 18.479], [0.002, 0.007, 18.478], [6.263, 6.269, 18.479], [4.176, 4.182, 18.478], [6.263, 2.095, 18.479], [4.176, 0.007, 18.478], [0.002, 6.269, 20.482], [6.264, 4.182, 20.475], [0.002, 2.094, 20.482], [6.264, 0.007, 20.475], [4.177, 6.269, 20.481], [2.09, 4.182, 20.475], [4.177, 2.094, 20.482], [2.09, 0.007, 20.475]]}}, {"contact_face": "(110)", "contact_strains_percent": [1.2, -4.6], "area_angstrom2": 69.7, "formula": "Au49In38P32", "electron_barrier_eV": 0.51, "hole_barrier_eV": 0.82, "interface_energy_J_per_m2": 0.29, "k_mesh": [4, 4, 1], "largest_force_eV_per_angstrom": 0.03, "relaxation_settled": true, "thickest_mixed_layer_angstrom": 0.4, "contact_atoms": 49, "contact_atoms_over_3.6_angstrom_from_the_semiconductors": 29, "structure_from_the_learned_potential": {"lattice_angstrom": [[8.349, 0.0, 0.0], [0.0, 8.349, 0.0], [0.857, 1.402, 38.668]], "species": ["Au", "Au", "Au", "Au", "Au", "Au", "Au", "Au", "Au", "Au", "Au", "Au", "In", "Au", "Au", "Au", "Au", "Au", "In", "In", "In", "In", "P", "P", "P", "P", "In", "In", "In", "In", "P", "P", "P", "P", "In", "In", "In", "In", "P", "P", "P", "P", "In", "In", "In", "In", "P", "P", "P", "P", "In", "In", "In", "In", "P", "P", "P", "P", "In", "In", "In", "In", "P", "P", "P", "P", "In", "In", "In", "In", "P", "P", "P", "P", "In", "In", "In", "In", "P", "P", "P", "P", "In", "In", "In", "In", "Au", "Au", "Au", "Au", "In", "Au", "Au", "Au", "Au", "Au", "Au", "Au", "Au", "Au", "Au", "Au", "Au", "Au", "Au", "Au", "Au", "Au", "Au", "Au", "Au", "Au", "Au", "Au", "Au", "Au", "Au", "Au", "Au"], "cartesian_positions_angstrom": [[8.347, 8.336, -15.134], [4.173, 8.336, -15.094], [4.174, 5.539, -15.086], [4.172, 2.787, -15.078], [8.344, 2.778, -15.075], [8.348, 5.548, -15.079], [6.226, 1.373, -13.558], [2.116, 1.373, -13.563], [6.228, 6.946, -13.56], [2.118, 6.945, -13.564], [6.291, 4.161, -13.479], [2.055, 4.161, -13.481], [8.348, 8.335, -12.192], [4.168, 2.751, -12.056], [4.17, 5.556, -12.052], [8.342, 2.736, -11.979], [-0.001, 5.59, -11.974], [4.174, 8.327, -11.944], [2.137, 6.212, -10.378], [6.202, 6.208, -10.379], [6.202, 2.126, -10.377], [2.132, 2.133, -10.375], [6.263, 8.342, -8.936], [2.089, 8.347, -8.936], [2.105, 4.172, -8.805], [6.247, 4.167, -8.807], [4.176, 4.173, -7.331], [4.175, 8.348, -7.421], [0.0, 4.174, -7.362], [0.0, 8.348, -7.42], [4.175, 6.282, -5.903], [4.175, 2.064, -5.902], [0.0, 6.275, -5.911], [0.001, 2.072, -5.912], [6.262, 2.087, -4.428], [6.262, 6.262, -4.428], [2.087, 2.087, -4.428], [2.087, 6.262, -4.428], [6.262, 4.174, -2.952], [6.262, 0.0, -2.952], [2.087, 4.174, -2.952], [2.087, 0.0, -2.952], [0.0, 8.349, -1.476], [0.0, 4.174, -1.476], [4.174, 8.349, -1.476], [4.174, 4.174, -1.476], [0.0, 2.087, 0.0], [0.0, 6.262, 0.0], [4.174, 2.087, 0.0], [4.174, 6.262, 0.0], [2.087, 6.262, 1.476], [2.087, 2.087, 1.476], [6.262, 6.262, 1.476], [6.262, 2.087, 1.476], [2.087, 0.0, 2.952], [2.087, 4.174, 2.952], [6.262, 0.0, 2.952], [6.262, 4.174, 2.952], [4.174, 4.174, 4.428], [4.174, 8.349, 4.428], [0.0, 4.174, 4.428], [0.0, 0.0, 4.428], [4.175, 6.261, 5.912], [4.175, 2.087, 5.912], [-0.002, 6.262, 5.9], [-0.002, 2.085, 5.9], [6.267, 2.087, 7.386], [6.268, 6.266, 7.386], [2.078, 2.088, 7.38], [2.078, 6.265, 7.38], [2.066, 8.35, 8.86], [6.292, 4.175, 8.862], [6.26, 8.35, 8.87], [2.07, 4.175, 8.858], [4.179, 4.176, 10.289], [4.156, 8.35, 10.327], [8.341, 0.002, 10.363], [0.009, 4.176, 10.384], [4.173, 2.106, 11.782], [4.169, 6.244, 11.782], [0.014, 2.075, 11.878], [8.358, 6.276, 11.879], [6.233, 2.108, 13.328], [6.227, 6.246, 13.329], [2.153, 2.143, 13.358], [2.147, 6.212, 13.359], [5.207, 4.174, 14.822], [0.978, 4.175, 14.819], [2.75, 8.351, 15.007], [5.614, 0.002, 14.989], [-0.003, 8.345, 15.319], [7.269, 5.76, 15.946], [7.27, 2.586, 15.946], [3.096, 5.69, 15.971], [3.097, 2.655, 15.972], [5.068, 6.971, 17.431], [5.068, 1.376, 17.432], [0.955, 6.945, 17.542], [0.955, 1.399, 17.54], [0.818, 4.171, 17.613], [5.021, 4.173, 17.608], [2.95, 2.778, 19.04], [7.095, 2.772, 19.022], [2.949, 5.566, 19.038], [7.096, 5.573, 19.02], [2.992, 8.346, 18.958], [7.115, 8.346, 18.939], [0.845, 4.17, 20.569], [5.025, 4.173, 20.573], [0.851, 6.963, 20.543], [5.034, 6.961, 20.531], [0.85, 1.381, 20.529], [5.034, 1.382, 20.524], [7.119, 5.567, 22.066], [2.936, 5.567, 22.068], [7.113, 8.344, 22.057], [2.95, 8.344, 22.052], [7.109, 2.78, 22.065], [2.945, 2.78, 22.066]]}, "structure_relaxed_in_r2scan": {"lattice_angstrom": [[8.349, 0.0, 0.0], [0.0, 8.349, 0.0], [0.927, 1.476, 38.612]], "species": ["Au", "Au", "Au", "Au", "Au", "Au", "Au", "Au", "Au", "Au", "Au", "Au", "In", "Au", "Au", "Au", "Au", "Au", "In", "In", "In", "In", "P", "P", "P", "P", "In", "In", "In", "In", "P", "P", "P", "P", "In", "In", "In", "In", "P", "P", "P", "P", "In", "In", "In", "In", "P", "P", "P", "P", "In", "In", "In", "In", "P", "P", "P", "P", "In", "In", "In", "In", "P", "P", "P", "P", "In", "In", "In", "In", "P", "P", "P", "P", "In", "In", "In", "In", "P", "P", "P", "P", "In", "In", "In", "In", "Au", "Au", "Au", "Au", "In", "Au", "Au", "Au", "Au", "Au", "Au", "Au", "Au", "Au", "Au", "Au", "Au", "Au", "Au", "Au", "Au", "Au", "Au", "Au", "Au", "Au", "Au", "Au", "Au", "Au", "Au", "Au", "Au"], "cartesian_positions_angstrom": [[8.325, 8.306, -15.148], [4.158, 8.302, -15.154], [4.158, 5.506, -15.112], [4.157, 2.762, -15.114], [8.327, 2.75, -15.085], [8.327, 5.526, -15.092], [6.216, 1.362, -13.578], [2.103, 1.358, -13.593], [6.225, 6.94, -13.583], [2.104, 6.94, -13.604], [6.283, 4.155, -13.49], [2.049, 4.154, -13.505], [8.354, 8.336, -12.169], [4.157, 2.747, -12.087], [4.164, 5.56, -12.089], [8.339, 2.736, -11.981], [0.004, 5.589, -11.977], [4.163, 8.324, -12.0], [2.15, 6.236, -10.387], [6.177, 6.226, -10.393], [6.185, 2.144, -10.391], [2.135, 2.146, -10.384], [6.277, 8.357, -8.926], [2.098, 8.362, -8.915], [2.114, 4.19, -8.814], [6.258, 4.185, -8.817], [4.185, 4.181, -7.332], [4.187, 8.354, -7.419], [0.01, 4.183, -7.366], [0.009, 8.354, -7.411], [4.177, 6.288, -5.898], [4.178, 2.07, -5.901], [0.001, 6.279, -5.905], [0.002, 2.082, -5.908], [6.262, 2.087, -4.428], [6.262, 6.262, -4.428], [2.087, 2.087, -4.428], [2.087, 6.262, -4.428], [6.262, 4.174, -2.952], [6.262, 0.0, -2.952], [2.087, 4.174, -2.952], [2.087, 0.0, -2.952], [0.0, 8.349, -1.476], [0.0, 4.174, -1.476], [4.174, 8.349, -1.476], [4.174, 4.174, -1.476], [0.0, 2.087, 0.0], [0.0, 6.262, 0.0], [4.174, 2.087, 0.0], [4.174, 6.262, 0.0], [2.087, 6.262, 1.476], [2.087, 2.087, 1.476], [6.262, 6.262, 1.476], [6.262, 2.087, 1.476], [2.087, 0.0, 2.952], [2.087, 4.174, 2.952], [6.262, 0.0, 2.952], [6.262, 4.174, 2.952], [4.174, 4.174, 4.428], [4.174, 8.349, 4.428], [0.0, 4.174, 4.428], [0.0, 0.0, 4.428], [4.168, 6.259, 5.913], [4.168, 2.087, 5.913], [-0.008, 6.261, 5.902], [-0.008, 2.085, 5.902], [6.261, 2.081, 7.391], [6.261, 6.256, 7.39], [2.072, 2.084, 7.387], [2.072, 6.254, 7.387], [2.052, 8.342, 8.861], [6.285, 4.168, 8.87], [6.245, 8.342, 8.87], [2.055, 4.168, 8.868], [4.169, 4.162, 10.297], [4.14, 8.337, 10.331], [8.324, -0.015, 10.365], [-0.005, 4.158, 10.407], [4.146, 2.089, 11.788], [4.143, 6.231, 11.791], [-0.013, 2.049, 11.89], [8.335, 6.263, 11.888], [6.196, 2.076, 13.346], [6.196, 6.266, 13.343], [2.124, 2.13, 13.376], [2.12, 6.229, 13.379], [5.232, 4.168, 14.846], [1.009, 4.172, 14.858], [2.785, 8.349, 15.02], [5.62, -0.012, 15.046], [0.03, 8.332, 15.288], [7.281, 5.756, 15.959], [7.282, 2.585, 15.954], [3.12, 5.692, 15.974], [3.106, 2.657, 15.98], [5.065, 6.966, 17.483], [5.067, 1.373, 17.46], [0.928, 6.949, 17.582], [0.932, 1.392, 17.561], [0.824, 4.17, 17.662], [5.01, 4.169, 17.647], [2.952, 2.778, 19.04], [7.097, 2.769, 19.021], [2.95, 5.576, 19.042], [7.099, 5.58, 19.027], [2.99, 8.35, 18.956], [7.123, 8.351, 18.941], [0.873, 4.187, 20.561], [5.058, 4.186, 20.561], [0.862, 6.97, 20.52], [5.046, 6.963, 20.502], [0.863, 1.398, 20.504], [5.044, 1.396, 20.483], [7.169, 5.597, 22.038], [2.976, 5.596, 22.035], [7.148, 8.368, 22.0], [2.984, 8.368, 21.997], [7.159, 2.809, 22.032], [2.988, 2.809, 22.03]]}}, {"contact_face": "(111)", "contact_strains_percent": [1.2, -2.6], "area_angstrom2": 87.1, "formula": "Au72In50P45", "electron_barrier_eV": 0.43, "hole_barrier_eV": 0.91, "interface_energy_J_per_m2": 0.43, "rough_electron_barriers_at_the_semiconductors_upper_and_lower_faces_from_the_field_in_its_middle_eV": [0.35, 0.51], "k_mesh": [6, 2, 1], "largest_force_eV_per_angstrom": 0.047, "relaxation_settled": true, "thickest_mixed_layer_angstrom": 2.3, "contact_atoms": 72, "contact_atoms_over_3.6_angstrom_from_the_semiconductors": 45, "structure_from_the_learned_potential": {"lattice_angstrom": [[4.174, 4.174, 0.0], [-12.523, 8.349, 0.0], [0.211, 2.173, 43.416]], "species": ["Au", "Au", "Au", "Au", "Au", "Au", "Au", "Au", "Au", "Au", "Au", "Au", "Au", "Au", "Au", "Au", "Au", "Au", "Au", "Au", "Au", "In", "Au", "Au", "In", "In", "In", "In", "Au", "P", "P", "P", "P", "P", "In", "In", "In", "In", "In", "P", "P", "P", "P", "P", "In", "In", "In", "In", "In", "P", "P", "P", "P", "P", "In", "In", "In", "In", "In", "P", "P", "P", "P", "P", "In", "In", "In", "In", "In", "P", "P", "P", "P", "P", "In", "In", "In", "In", "In", "P", "P", "P", "P", "P", "In", "In", "In", "In", "In", "P", "P", "P", "P", "P", "In", "In", "In", "In", "In", "P", "P", "P", "P", "P", "In", "In", "In", "In", "In", "P", "P", "P", "P", "P", "In", "In", "In", "In", "In", "Au", "Au", "Au", "Au", "Au", "Au", "Au", "Au", "Au", "Au", "Au", "Au", "Au", "Au", "Au", "Au", "Au", "Au", "Au", "Au", "Au", "Au", "Au", "Au", "Au", "Au", "Au", "Au", "Au", "Au", "Au", "Au", "Au", "Au", "Au", "Au", "Au", "Au", "Au", "Au", "Au", "Au", "Au", "Au", "Au", "Au", "Au", "Au"], "cartesian_positions_angstrom": [[-6.173, 7.72, -18.086], [-8.972, 8.454, -18.084], [-6.866, 10.528, -18.064], [-8.253, 5.669, -18.071], [-11.741, 9.168, -18.035], [-2.694, 4.251, -18.013], [-3.37, 7.021, -18.011], [-5.485, 4.946, -18.007], [0.107, 3.588, -17.974], [-9.677, 11.23, -17.954], [-2.011, 1.472, -17.93], [-0.611, 6.364, -17.924], [-4.644, 8.237, -15.721], [-7.948, 11.685, -15.687], [-7.309, 8.916, -15.671], [-1.199, 4.744, -15.542], [-9.42, 6.823, -15.556], [-3.927, 5.507, -15.529], [-0.339, 2.019, -15.527], [-10.111, 9.592, -15.449], [-6.674, 6.114, -15.479], [-3.212, 2.641, -15.392], [-1.842, 7.534, -15.315], [1.793, 4.05, -15.247], [-8.523, 8.346, -13.347], [3.809, 4.21, -13.279], [-3.69, 8.367, -13.239], [-0.018, 4.106, -13.179], [-4.164, 4.124, -13.142], [-4.109, 6.211, -11.921], [0.001, 6.285, -11.852], [-8.396, 10.429, -11.837], [-8.302, 6.297, -11.824], [-0.053, 2.027, -11.72], [-6.262, 10.413, -10.372], [-6.161, 6.316, -10.381], [-2.085, 6.242, -10.364], [-10.441, 10.4, -10.283], [-2.174, 2.086, -10.277], [-6.243, 4.196, -8.912], [-10.436, 8.302, -8.853], [-6.244, 8.362, -8.861], [2.067, 4.15, -8.833], [-2.094, 4.183, -8.837], [-0.008, -0.02, -7.374], [-4.136, 8.366, -7.405], [-8.336, 8.332, -7.384], [-0.021, 4.165, -7.355], [-4.194, 4.189, -7.384], [0.001, 2.068, -5.9], [-8.343, 6.256, -5.903], [-8.349, 10.419, -5.905], [-0.001, 6.268, -5.904], [-4.173, 6.277, -5.911], [-6.262, 10.436, -4.428], [-2.087, 6.262, -4.428], [-6.262, 6.262, -4.428], [2.087, 2.087, -4.428], [-2.087, 2.087, -4.428], [-10.436, 8.349, -2.952], [-6.262, 4.174, -2.952], [-6.262, 8.349, -2.952], [2.087, 4.174, -2.952], [-2.087, 4.174, -2.952], [-4.174, 8.349, -1.476], [0.0, 4.174, -1.476], [-4.174, 4.174, -1.476], [-8.349, 8.349, -1.476], [0.0, 0.0, -1.476], [-8.349, 6.262, 0.0], [0.0, 6.262, 0.0], [-4.174, 6.262, 0.0], [-8.349, 10.436, 0.0], [0.0, 2.087, 0.0], [-2.087, 6.262, 1.476], [2.087, 2.087, 1.476], [-2.087, 2.087, 1.476], [-6.262, 6.262, 1.476], [-6.262, 10.436, 1.476], [-6.262, 4.174, 2.952], [2.087, 4.174, 2.952], [-2.087, 4.174, 2.952], [-6.262, 8.349, 2.952], [-10.436, 8.349, 2.952], [0.0, 4.174, 4.428], [-8.349, 8.349, 4.428], [0.0, 0.0, 4.428], [-4.174, 4.174, 4.428], [-4.174, 8.349, 4.428], [0.005, 6.259, 5.904], [-8.345, 10.438, 5.91], [0.019, 2.083, 5.911], [-4.193, 6.263, 5.907], [-8.361, 6.26, 5.911], [2.104, 2.097, 7.395], [-6.282, 6.266, 7.385], [-6.269, 10.442, 7.394], [-2.075, 2.066, 7.366], [-2.097, 6.273, 7.353], [-2.082, 4.172, 8.811], [-2.106, 8.344, 8.857], [-10.41, 8.355, 8.883], [-6.302, 8.351, 8.879], [2.106, 4.179, 8.889], [-4.157, 4.15, 10.273], [-0.027, 4.186, 10.305], [-4.209, 8.351, 10.317], [-12.483, 8.371, 10.354], [-8.36, 8.35, 10.41], [-4.173, 6.226, 11.771], [-0.013, 6.27, 11.797], [-0.012, 2.129, 11.837], [-8.334, 10.474, 11.882], [-8.34, 6.217, 11.872], [2.072, 2.558, 13.302], [-2.117, 6.363, 13.295], [-6.195, 5.87, 13.301], [-2.119, 2.041, 13.339], [-6.245, 10.333, 13.406], [1.488, 4.44, 15.355], [-2.008, 8.133, 15.362], [-4.819, 8.742, 15.506], [-3.397, 3.201, 15.54], [-8.26, 12.185, 15.581], [-4.046, 5.994, 15.578], [-1.265, 5.198, 15.598], [-7.602, 9.428, 15.642], [-0.616, 2.436, 15.671], [-9.641, 7.351, 15.7], [-6.877, 6.734, 15.729], [-10.375, 10.014, 15.79], [-4.563, 4.308, 17.974], [0.333, 5.703, 17.98], [-7.326, 4.995, 18.015], [-2.444, 6.425, 18.028], [-1.093, 0.831, 18.07], [0.994, 2.954, 18.085], [-5.218, 7.102, 18.087], [-1.782, 3.64, 18.095], [-8.72, 10.581, 18.125], [-8.031, 7.798, 18.116], [-5.925, 9.869, 18.142], [-10.832, 8.486, 18.164], [-3.612, 7.565, 20.5], [-0.839, 6.881, 20.484], [-5.701, 5.469, 20.493], [-2.94, 4.791, 20.506], [-0.16, 4.114, 20.528], [2.617, 3.414, 20.521], [-7.112, 11.051, 20.544], [-2.254, 2.015, 20.51], [0.526, 1.331, 20.543], [-9.194, 8.967, 20.548], [-6.401, 8.249, 20.533], [-8.476, 6.17, 20.529], [-4.091, 5.944, 22.966], [-1.319, 5.267, 22.969], [-1.997, 8.04, 22.948], [-3.408, 3.184, 22.984], [-0.642, 2.496, 22.98], [-10.377, 10.15, 22.944], [-7.571, 9.434, 22.934], [1.459, 4.591, 22.969], [-8.289, 12.242, 22.948], [-9.665, 7.351, 22.933], [-6.866, 6.635, 22.96], [-4.774, 8.723, 22.938]]}, "structure_relaxed_in_r2scan": {"lattice_angstrom": [[4.174, 4.174, 0.0], [-12.523, 8.349, 0.0], [0.209, 2.184, 43.363]], "species": ["Au", "Au", "Au", "Au", "Au", "Au", "Au", "Au", "Au", "Au", "Au", "Au", "Au", "Au", "Au", "Au", "Au", "Au", "Au", "Au", "Au", "In", "Au", "Au", "In", "In", "In", "In", "Au", "P", "P", "P", "P", "P", "In", "In", "In", "In", "In", "P", "P", "P", "P", "P", "In", "In", "In", "In", "In", "P", "P", "P", "P", "P", "In", "In", "In", "In", "In", "P", "P", "P", "P", "P", "In", "In", "In", "In", "In", "P", "P", "P", "P", "P", "In", "In", "In", "In", "In", "P", "P", "P", "P", "P", "In", "In", "In", "In", "In", "P", "P", "P", "P", "P", "In", "In", "In", "In", "In", "P", "P", "P", "P", "P", "In", "In", "In", "In", "In", "P", "P", "P", "P", "P", "In", "In", "In", "In", "In", "Au", "Au", "Au", "Au", "Au", "Au", "Au", "Au", "Au", "Au", "Au", "Au", "Au", "Au", "Au", "Au", "Au", "Au", "Au", "Au", "Au", "Au", "Au", "Au", "Au", "Au", "Au", "Au", "Au", "Au", "Au", "Au", "Au", "Au", "Au", "Au", "Au", "Au", "Au", "Au", "Au", "Au", "Au", "Au", "Au", "Au", "Au", "Au"], "cartesian_positions_angstrom": [[-6.179, 7.724, -18.099], [-8.976, 8.47, -18.09], [-6.878, 10.539, -18.078], [-8.257, 5.68, -18.084], [-11.75, 9.186, -18.031], [-2.697, 4.251, -18.009], [-3.367, 7.014, -18.034], [-5.477, 4.944, -17.986], [0.09, 3.6, -17.986], [-9.694, 11.24, -17.952], [-2.015, 1.48, -17.924], [-0.609, 6.372, -17.928], [-4.633, 8.265, -15.757], [-7.945, 11.696, -15.691], [-7.313, 8.932, -15.665], [-1.194, 4.747, -15.556], [-9.417, 6.848, -15.582], [-3.916, 5.539, -15.469], [-0.329, 2.02, -15.497], [-10.111, 9.592, -15.442], [-6.667, 6.16, -15.53], [-3.229, 2.673, -15.398], [-1.855, 7.59, -15.326], [1.819, 4.077, -15.253], [-8.552, 8.352, -13.348], [3.835, 4.196, -13.265], [-3.716, 8.334, -13.264], [0.004, 4.074, -13.19], [-4.164, 4.099, -13.116], [-4.123, 6.194, -11.905], [0.001, 6.256, -11.848], [-8.388, 10.423, -11.808], [-8.309, 6.277, -11.841], [-0.042, 2.017, -11.699], [-6.251, 10.403, -10.364], [-6.179, 6.302, -10.377], [-2.09, 6.238, -10.364], [-10.433, 10.395, -10.268], [-2.167, 2.076, -10.276], [-6.248, 4.186, -8.906], [-10.432, 8.294, -8.842], [-6.245, 8.349, -8.855], [2.067, 4.149, -8.822], [-2.098, 4.179, -8.838], [-0.005, -0.019, -7.374], [-4.141, 8.355, -7.403], [-8.335, 8.329, -7.382], [-0.02, 4.163, -7.359], [-4.194, 4.182, -7.387], [-0.001, 2.07, -5.897], [-8.344, 6.252, -5.9], [-8.349, 10.417, -5.902], [-0.003, 6.266, -5.903], [-4.174, 6.272, -5.908], [-6.262, 10.436, -4.428], [-2.087, 6.262, -4.428], [-6.262, 6.262, -4.428], [2.087, 2.087, -4.428], [-2.087, 2.087, -4.428], [-10.436, 8.349, -2.952], [-6.262, 4.174, -2.952], [-6.262, 8.349, -2.952], [2.087, 4.174, -2.952], [-2.087, 4.174, -2.952], [-4.174, 8.349, -1.476], [0.0, 4.174, -1.476], [-4.174, 4.174, -1.476], [-8.349, 8.349, -1.476], [0.0, 0.0, -1.476], [-8.349, 6.262, 0.0], [0.0, 6.262, 0.0], [-4.174, 6.262, 0.0], [-8.349, 10.436, 0.0], [0.0, 2.087, 0.0], [-2.087, 6.262, 1.476], [2.087, 2.087, 1.476], [-2.087, 2.087, 1.476], [-6.262, 6.262, 1.476], [-6.262, 10.436, 1.476], [-6.262, 4.174, 2.952], [2.087, 4.174, 2.952], [-2.087, 4.174, 2.952], [-6.262, 8.349, 2.952], [-10.436, 8.349, 2.952], [0.0, 4.174, 4.428], [-8.349, 8.349, 4.428], [0.0, 0.0, 4.428], [-4.174, 4.174, 4.428], [-4.174, 8.349, 4.428], [0.006, 6.26, 5.902], [-8.347, 10.439, 5.908], [0.018, 2.085, 5.908], [-4.191, 6.264, 5.903], [-8.361, 6.262, 5.907], [2.101, 2.095, 7.398], [-6.278, 6.266, 7.386], [-6.268, 10.441, 7.396], [-2.074, 2.064, 7.374], [-2.094, 6.27, 7.358], [-2.08, 4.172, 8.809], [-2.106, 8.344, 8.846], [-10.412, 8.355, 8.878], [-6.304, 8.352, 8.871], [2.11, 4.175, 8.887], [-4.159, 4.156, 10.272], [-0.022, 4.181, 10.31], [-4.208, 8.351, 10.312], [-12.48, 8.362, 10.361], [-8.36, 8.351, 10.41], [-4.177, 6.23, 11.764], [-0.016, 6.273, 11.785], [-0.011, 2.122, 11.834], [-8.326, 10.468, 11.898], [-8.33, 6.217, 11.861], [2.067, 2.593, 13.312], [-2.12, 6.38, 13.297], [-6.19, 5.836, 13.313], [-2.123, 2.035, 13.333], [-6.219, 10.292, 13.417], [1.483, 4.438, 15.362], [-1.997, 8.129, 15.386], [-4.826, 8.739, 15.557], [-3.377, 3.187, 15.56], [-8.261, 12.172, 15.666], [-4.039, 5.995, 15.563], [-1.273, 5.193, 15.604], [-7.598, 9.423, 15.674], [-0.612, 2.424, 15.677], [-9.647, 7.332, 15.729], [-6.864, 6.724, 15.748], [-10.37, 10.011, 15.805], [-4.56, 4.305, 17.993], [0.34, 5.703, 17.985], [-7.325, 4.982, 18.04], [-2.437, 6.423, 18.041], [-1.095, 0.838, 18.1], [0.992, 2.962, 18.114], [-5.205, 7.094, 18.107], [-1.779, 3.643, 18.115], [-8.72, 10.578, 18.155], [-8.031, 7.785, 18.161], [-5.924, 9.866, 18.178], [-10.84, 8.485, 18.199], [-3.605, 7.559, 20.506], [-0.831, 6.879, 20.477], [-5.696, 5.466, 20.48], [-2.938, 4.798, 20.488], [-0.157, 4.122, 20.531], [2.622, 3.416, 20.534], [-7.109, 11.057, 20.556], [-2.256, 2.019, 20.502], [0.518, 1.345, 20.539], [-9.198, 8.975, 20.545], [-6.392, 8.244, 20.531], [-8.473, 6.17, 20.529], [-4.097, 5.952, 22.935], [-1.323, 5.273, 22.93], [-1.99, 8.043, 22.905], [-3.404, 3.201, 22.94], [-0.648, 2.51, 22.957], [-10.388, 10.162, 22.924], [-7.578, 9.44, 22.902], [1.457, 4.608, 22.94], [-8.293, 12.263, 22.925], [-9.664, 7.359, 22.91], [-6.866, 6.641, 22.93], [-4.776, 8.725, 22.91]]}}, {"contact_face": "(100)", "contact_strains_percent": [1.2, 1.2], "area_angstrom2": 87.1, "formula": "Au67In47P40", "electron_barrier_eV": 0.54, "hole_barrier_eV": 0.79, "interface_energy_J_per_m2": 0.48, "rough_electron_barriers_at_the_semiconductors_upper_and_lower_faces_from_the_field_in_its_middle_eV": [0.6, 0.49], "k_mesh": [4, 4, 1], "largest_force_eV_per_angstrom": 0.033, "relaxation_settled": true, "thickest_mixed_layer_angstrom": 4.1, "contact_atoms": 67, "contact_atoms_over_3.6_angstrom_from_the_semiconductors": 31, "structure_from_the_learned_potential": {"lattice_angstrom": [[4.174, 8.349, 0.0], [-8.349, 4.174, 0.0], [-3.877, -1.98, 40.154]], "species": ["Au", "Au", "Au", "Au", "Au", "Au", "Au", "Au", "Au", "Au", "Au", "Au", "Au", "Au", "Au", "Au", "In", "In", "Au", "Au", "In", "In", "Au", "In", "In", "P", "P", "P", "P", "P", "In", "In", "In", "In", "In", "P", "P", "P", "P", "P", "In", "In", "In", "In", "In", "P", "P", "P", "P", "P", "In", "In", "In", "In", "In", "P", "P", "P", "P", "P", "In", "In", "In", "In", "In", "P", "P", "P", "P", "P", "In", "In", "In", "In", "In", "P", "P", "P", "P", "P", "In", "In", "In", "In", "In", "P", "P", "P", "P", "P", "In", "In", "In", "In", "In", "P", "P", "P", "P", "P", "In", "Au", "In", "In", "Au", "In", "Au", "Au", "Au", "Au", "In", "Au", "Au", "Au", "Au", "Au", "Au", "Au", "In", "Au", "Au", "Au", "Au", "Au", "Au", "Au", "Au", "Au", "Au", "Au", "Au", "Au", "Au", "Au", "Au", "Au", "Au", "Au", "Au", "Au", "Au", "Au", "Au", "Au", "Au", "Au", "Au", "Au", "Au", "Au", "Au", "Au", "Au", "Au"], "cartesian_positions_angstrom": [[-4.377, 4.759, -14.658], [-3.963, 7.777, -14.656], [-1.844, 1.462, -14.58], [1.853, 6.898, -14.576], [-0.678, 10.193, -14.59], [-3.494, 10.694, -14.59], [-7.319, 5.23, -14.563], [-1.017, 7.304, -14.561], [1.406, 4.016, -14.491], [-1.392, 4.348, -14.488], [-5.523, 6.576, -12.602], [-3.207, 3.104, -12.59], [-2.83, 5.962, -12.603], [-5.132, 9.443, -12.586], [0.652, 8.603, -12.486], [3.533, 8.121, -12.483], [-2.335, 8.769, -12.404], [-6.006, 3.759, -12.399], [-0.098, 2.676, -12.296], [0.101, 5.698, -12.288], [-1.985, 2.01, -10.43], [1.987, 6.323, -10.416], [-2.087, 10.432, -10.269], [-6.647, 6.371, -10.202], [-1.713, 6.148, -10.201], [-6.297, 4.136, -8.956], [-2.05, 8.382, -8.952], [2.09, 8.346, -8.861], [-2.065, 4.065, -8.808], [2.067, 4.272, -8.799], [-0.022, 8.393, -7.388], [-4.222, 4.19, -7.425], [-4.125, 8.332, -7.42], [0.024, -0.044, -7.389], [-0.003, 4.173, -7.295], [-4.18, 2.119, -5.909], [-4.173, 6.259, -5.919], [-4.167, 10.404, -5.908], [0.007, 2.046, -5.893], [-0.006, 6.301, -5.894], [2.087, 6.262, -4.428], [-2.087, 2.087, -4.428], [-2.087, 6.262, -4.428], [-2.087, 10.436, -4.428], [-6.262, 6.262, -4.428], [2.087, 8.349, -2.952], [-2.087, 4.174, -2.952], [-2.087, 8.349, -2.952], [-6.262, 4.174, -2.952], [2.087, 4.174, -2.952], [-4.174, 8.349, -1.476], [0.0, 0.0, -1.476], [0.0, 4.174, -1.476], [0.0, 8.349, -1.476], [-4.174, 4.174, -1.476], [-4.174, 10.436, 0.0], [0.0, 2.087, 0.0], [0.0, 6.262, 0.0], [-4.174, 2.087, 0.0], [-4.174, 6.262, 0.0], [-2.087, 6.262, 1.476], [-2.087, 10.436, 1.476], [-6.262, 6.262, 1.476], [2.087, 6.262, 1.476], [-2.087, 2.087, 1.476], [-2.087, 8.349, 2.952], [-6.262, 4.174, 2.952], [2.087, 4.174, 2.952], [2.087, 8.349, 2.952], [-2.087, 4.174, 2.952], [0.0, 4.174, 4.428], [0.0, 8.349, 4.428], [-4.174, 4.174, 4.428], [-4.174, 8.349, 4.428], [0.0, 0.0, 4.428], [0.001, 6.259, 5.9], [-4.181, 2.09, 5.902], [-4.165, 6.262, 5.899], [-4.185, 10.435, 5.907], [0.01, 2.085, 5.899], [-6.25, 6.262, 7.38], [2.076, 6.247, 7.397], [-2.085, 2.096, 7.37], [-2.082, 6.263, 7.386], [-2.096, 10.445, 7.386], [2.042, 8.356, 8.828], [-2.137, 8.352, 8.852], [-6.211, 4.184, 8.861], [-2.025, 4.174, 8.857], [2.074, 4.15, 8.883], [-0.011, 0.032, 10.24], [-0.06, 8.369, 10.323], [-4.089, 4.165, 10.339], [-4.204, 8.314, 10.376], [0.018, 4.148, 10.424], [-4.183, 10.482, 11.739], [0.001, 6.304, 11.832], [-4.113, 2.083, 11.836], [-0.162, 2.018, 11.869], [-4.081, 6.22, 11.873], [-6.298, 5.858, 13.087], [-2.02, 6.25, 13.108], [-2.07, 10.685, 13.164], [2.095, 6.874, 13.176], [-2.211, 1.634, 13.212], [-0.623, 3.327, 14.889], [0.067, 9.109, 15.111], [-0.218, 6.114, 15.198], [-6.592, 4.109, 15.189], [2.996, 8.55, 15.296], [-3.364, 6.639, 15.35], [-2.796, 9.437, 15.434], [2.698, 5.614, 15.47], [-6.214, 7.069, 15.479], [-2.01, 4.818, 17.188], [-1.12, 10.802, 17.277], [-4.869, 5.256, 17.307], [-1.49, 7.781, 17.331], [-2.51, 2.005, 17.202], [0.45, 1.539, 17.329], [1.322, 7.383, 17.368], [-4.035, 11.216, 17.381], [0.855, 4.498, 17.449], [-4.461, 8.234, 17.513], [-2.787, 9.517, 19.423], [-3.212, 6.55, 19.418], [-3.651, 3.66, 19.38], [0.101, 9.106, 19.402], [2.614, 5.761, 19.457], [-6.197, 6.975, 19.416], [-6.564, 4.079, 19.406], [-0.343, 6.161, 19.432], [-0.781, 3.211, 19.4], [2.989, 8.668, 19.4], [-4.491, 8.244, 21.455], [-4.919, 5.328, 21.456], [-1.143, 10.763, 21.475], [-1.57, 7.84, 21.465], [0.915, 4.494, 21.462], [0.498, 1.562, 21.466], [-4.059, 11.176, 21.484], [-2.002, 4.896, 21.455], [-2.418, 1.987, 21.481], [1.349, 7.426, 21.476], [-6.17, 7.001, 23.485], [-6.566, 4.071, 23.537], [-2.798, 9.486, 23.524], [-3.243, 6.58, 23.507], [-0.77, 3.258, 23.52], [3.005, 8.678, 23.536], [2.599, 5.745, 23.488], [-3.675, 3.661, 23.541], [0.105, 9.091, 23.545], [-0.336, 6.164, 23.509]]}, "structure_relaxed_in_r2scan": {"lattice_angstrom": [[4.174, 8.349, 0.0], [-8.349, 4.174, 0.0], [-3.885, -1.967, 40.086]], "species": ["Au", "Au", "Au", "Au", "Au", "Au", "Au", "Au", "Au", "Au", "Au", "Au", "Au", "Au", "Au", "Au", "In", "In", "Au", "Au", "In", "In", "Au", "In", "In", "P", "P", "P", "P", "P", "In", "In", "In", "In", "In", "P", "P", "P", "P", "P", "In", "In", "In", "In", "In", "P", "P", "P", "P", "P", "In", "In", "In", "In", "In", "P", "P", "P", "P", "P", "In", "In", "In", "In", "In", "P", "P", "P", "P", "P", "In", "In", "In", "In", "In", "P", "P", "P", "P", "P", "In", "In", "In", "In", "In", "P", "P", "P", "P", "P", "In", "In", "In", "In", "In", "P", "P", "P", "P", "P", "In", "Au", "In", "In", "Au", "In", "Au", "Au", "Au", "Au", "In", "Au", "Au", "Au", "Au", "Au", "Au", "Au", "In", "Au", "Au", "Au", "Au", "Au", "Au", "Au", "Au", "Au", "Au", "Au", "Au", "Au", "Au", "Au", "Au", "Au", "Au", "Au", "Au", "Au", "Au", "Au", "Au", "Au", "Au", "Au", "Au", "Au", "Au", "Au", "Au", "Au", "Au", "Au"], "cartesian_positions_angstrom": [[-4.364, 4.729, -14.649], [-3.966, 7.807, -14.65], [-1.832, 1.447, -14.597], [1.838, 6.912, -14.589], [-0.668, 10.186, -14.623], [-3.487, 10.695, -14.588], [-7.32, 5.196, -14.554], [-1.012, 7.348, -14.555], [1.404, 4.005, -14.498], [-1.371, 4.333, -14.483], [-5.513, 6.574, -12.606], [-3.199, 3.077, -12.599], [-2.812, 5.96, -12.614], [-5.151, 9.466, -12.596], [0.647, 8.62, -12.474], [3.528, 8.115, -12.497], [-2.356, 8.777, -12.398], [-5.99, 3.759, -12.401], [-0.081, 2.665, -12.266], [0.086, 5.726, -12.264], [-1.956, 2.01, -10.418], [1.972, 6.325, -10.403], [-2.085, 10.441, -10.266], [-6.657, 6.37, -10.2], [-1.697, 6.164, -10.194], [-6.296, 4.136, -8.951], [-2.053, 8.397, -8.945], [2.092, 8.348, -8.852], [-2.079, 4.073, -8.81], [2.074, 4.271, -8.795], [-0.02, 8.399, -7.388], [-4.222, 4.196, -7.423], [-4.125, 8.329, -7.416], [0.024, -0.049, -7.388], [-0.005, 4.174, -7.302], [-4.182, 2.122, -5.909], [-4.174, 6.26, -5.916], [-4.166, 10.404, -5.906], [0.007, 2.048, -5.898], [-0.007, 6.3, -5.9], [2.087, 6.262, -4.428], [-2.087, 2.087, -4.428], [-2.087, 6.262, -4.428], [-2.087, 10.436, -4.428], [-6.262, 6.262, -4.428], [2.087, 8.349, -2.952], [-2.087, 4.174, -2.952], [-2.087, 8.349, -2.952], [-6.262, 4.174, -2.952], [2.087, 4.174, -2.952], [-4.174, 8.349, -1.476], [0.0, 0.0, -1.476], [0.0, 4.174, -1.476], [0.0, 8.349, -1.476], [-4.174, 4.174, -1.476], [-4.174, 10.436, 0.0], [0.0, 2.087, 0.0], [0.0, 6.262, 0.0], [-4.174, 2.087, 0.0], [-4.174, 6.262, 0.0], [-2.087, 6.262, 1.476], [-2.087, 10.436, 1.476], [-6.262, 6.262, 1.476], [2.087, 6.262, 1.476], [-2.087, 2.087, 1.476], [-2.087, 8.349, 2.952], [-6.262, 4.174, 2.952], [2.087, 4.174, 2.952], [2.087, 8.349, 2.952], [-2.087, 4.174, 2.952], [0.0, 4.174, 4.428], [0.0, 8.349, 4.428], [-4.174, 4.174, 4.428], [-4.174, 8.349, 4.428], [0.0, 0.0, 4.428], [0.006, 6.26, 5.904], [-4.18, 2.09, 5.907], [-4.166, 6.262, 5.902], [-4.181, 10.436, 5.912], [0.008, 2.086, 5.904], [-6.249, 6.257, 7.383], [2.082, 6.249, 7.401], [-2.084, 2.094, 7.376], [-2.079, 6.262, 7.384], [-2.093, 10.45, 7.393], [2.046, 8.356, 8.843], [-2.129, 8.35, 8.85], [-6.209, 4.189, 8.88], [-2.029, 4.179, 8.863], [2.079, 4.151, 8.881], [-0.01, 0.024, 10.261], [-0.061, 8.371, 10.328], [-4.085, 4.175, 10.357], [-4.195, 8.316, 10.369], [0.024, 4.143, 10.414], [-4.186, 10.466, 11.743], [0.017, 6.295, 11.826], [-4.126, 2.083, 11.839], [-0.147, 2.035, 11.877], [-4.068, 6.241, 11.882], [-6.282, 5.856, 13.103], [-1.999, 6.255, 13.095], [-2.076, 10.7, 13.178], [2.102, 6.849, 13.191], [-2.224, 1.622, 13.208], [-0.596, 3.295, 14.891], [0.034, 9.108, 15.133], [-0.261, 6.095, 15.237], [-6.58, 4.122, 15.208], [2.962, 8.527, 15.309], [-3.348, 6.653, 15.356], [-2.799, 9.445, 15.456], [2.658, 5.624, 15.517], [-6.203, 7.057, 15.514], [-2.034, 4.797, 17.173], [-1.116, 10.814, 17.322], [-4.856, 5.272, 17.345], [-1.482, 7.776, 17.363], [-2.512, 2.013, 17.173], [0.407, 1.539, 17.354], [1.306, 7.363, 17.419], [-4.043, 11.215, 17.413], [0.839, 4.476, 17.485], [-4.432, 8.239, 17.511], [-2.787, 9.534, 19.426], [-3.196, 6.546, 19.403], [-3.661, 3.648, 19.39], [0.114, 9.119, 19.396], [2.61, 5.75, 19.458], [-6.185, 6.972, 19.403], [-6.566, 4.094, 19.413], [-0.346, 6.159, 19.449], [-0.793, 3.198, 19.399], [2.974, 8.656, 19.408], [-4.493, 8.239, 21.436], [-4.921, 5.334, 21.433], [-1.151, 10.764, 21.46], [-1.572, 7.852, 21.439], [0.919, 4.488, 21.433], [0.486, 1.557, 21.439], [-4.056, 11.184, 21.464], [-2.002, 4.893, 21.435], [-2.408, 1.992, 21.464], [1.35, 7.435, 21.464], [-6.186, 6.999, 23.426], [-6.558, 4.084, 23.525], [-2.795, 9.489, 23.467], [-3.238, 6.581, 23.445], [-0.787, 3.273, 23.473], [3.006, 8.678, 23.517], [2.599, 5.754, 23.438], [-3.693, 3.669, 23.499], [0.113, 9.101, 23.502], [-0.331, 6.166, 23.454]]}}], "notes_on_the_results": {"notes": ["in 2 of its 4 cells the two crystals have mixed, so the interface isn't abrupt: the barrier there is that of the mixed layer found, and not of the contact's own crystal and face, and the interface energy includes the heat of that reaction, as far as this thin cell and short search let it go", "the search could add or remove atoms at the chemical potentials given, as if from a reservoir, and the interface energy includes what that gained; had the two crystals been their only source, with pure elements left over, the same cells would give 0.60 J/m², or less if those elements reacted in turn"]}, "run_times": ["structure search with the learned potential PET-MAD, 6 runs (116 to 167 atoms): 619 to 713 s each on 16 vCPUs (AMD EPYC).", "r²SCAN relaxation in our DFT code, 4 runs (116 to 167 atoms): 93 to 666 s each on 16 vCPUs (AMD EPYC, Intel Xeon).", "r²SCAN single point in our DFT code (116 atoms): 650 s on 16 vCPUs (AMD EPYC).", "r²SCAN single point in our DFT code (119 atoms): 330 s on 16 vCPUs (AMD EPYC).", "r²SCAN single point in our DFT code, 2 runs (154 to 167 atoms): 209 to 229 s each on 60 vCPUs (AMD EPYC)."]}